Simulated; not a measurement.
{"formula": "C10H14Cl2N4OZn", "space_group": "P-1", "property": "effective masses", "method": {"name": "r²SCAN+rVV10 without spin–orbit coupling or phonons, as the bare bands' conductivity masses, averaged over each edge's carriers at 300 K", "program": "The DFT code and BoltzTraP2 26.3.1"}, "notes": ["A carrier's mass is the harmonic mean over directions.", "The distance to the next band is the least at one k-point, among the states within 0.1 eV of the edge.", "A density-of-states mass gives the effective density of states at 300 K, and can lie under the conductivity mass where a band isn't parabolic.", "Values are capped at 50 mₑ. A heavier mass is only rough, and the interpolation's noise can make it far too light.", "Coordinates of k are in the reciprocal axes of the conventional cell.", "The remaining notes are on the crystal's structure and ground state.", "In a crystal of molecules, the gap in r²SCAN+rVV10 was typically 35 to 45% narrower than by G₀W₀ in our tests."], "values": {"electron_mass_mₑ": 13, "electron_masses_by_direction_mₑ": {"at 11° from c": 6.0, "at 23° from a": 21, "at 18° from the normal to the ac plane": 41}, "electron_density_of_states_mass_mₑ": 9.5, "effective_density_of_conduction_states_at_300_K_per_cm3": 7.4e+20, "conduction_bottom_at": "zone-boundary point k = (0.5, 0, −0.5)", "distance_to_the_next_conduction_band_eV": 0.01, "hole_mass_mₑ": 19, "hole_masses_by_direction_mₑ": {"at 4° from [011]": 7.6, "at 25° from [1−11]": "over 50", "at 9° from [110]": "over 50"}, "hole_density_of_states_mass_mₑ": 17, "effective_density_of_valence_states_at_300_K_per_cm3": 1.7e+21, "valence_top_at": "zone-boundary point k = (0, 0.5, 0)", "distance_to_the_next_valence_band_eV": 0.0}, "structure": {"cell": {"a": 7.185, "b": 8.597, "c": 11.893, "alpha": 106.88, "beta": 102.27, "gamma": 101.28}, "sites": [["Zn", "2i", 0.1394, 0.3258, 0.3978], ["C", "2i", 0.0394, 0.744, 0.0446], ["C", "2i", 0.0721, 0.7881, 0.1704], ["C", "2i", 0.1409, 0.852, 0.9967], ["C", "2i", 0.2046, 0.9426, 0.2493], ["C", "2i", 0.2364, 0.9889, 0.3828], ["C", "2i", 0.2749, 0.0045, 0.0753], ["C", "2i", 0.2856, 0.3321, 0.6348], ["C", "2i", 0.3059, 0.0512, 0.2012], ["C", "2i", 0.3337, 0.5285, 0.8358], ["C", "2i", 0.4342, 0.2655, 0.8149], ["O", "2i", 0.3003, 0.1786, 0.5713], ["N", "2i", 0.2233, 0.4272, 0.577], ["N", "2i", 0.2321, 0.8696, 0.433], ["N", "2i", 0.2641, 0.1498, 0.443], ["N", "2i", 0.3334, 0.3647, 0.7561], ["H", "2i", -0.0061, 0.7045, 0.2081], ["H", "2i", 0.0658, 0.3745, 0.0175], ["H", "2i", 0.1143, 0.8184, 0.8984], ["H", "2i", 0.2288, 0.5453, 0.6297], ["H", "2i", 0.2291, 0.7507, 0.383], ["H", "2i", 0.2015, 0.5639, 0.8005], ["H", "2i", 0.2391, 0.8938, 0.5228], ["H", "2i", 0.3333, 0.5197, 0.9253], ["H", "2i", 0.3557, 0.0874, 0.0379], ["H", "2i", 0.3689, 0.2489, 0.8871], ["H", "2i", 0.412, 0.1689, 0.2626], ["H", "2i", 0.4146, 0.1413, 0.75], ["H", "2i", 0.4075, 0.67, 0.1453], ["H", "2i", 0.4656, 0.6267, 0.8463], ["Cl", "2i", 0.1851, 0.8188, 0.6886], ["Cl", "2i", 0.234, 0.4751, 0.2862]], "relaxed_in": "r²SCAN+rVV10", "starting_structure": "a measured one from the Crystallography Open Database"}, "ground_state": {"method": "r²SCAN+rVV10", "program": "dft", "energy_above_hull_meV_per_atom": 216, "magnetic_order": "none"}, "notes_on_the_results": {"notes": ["The valence band comes within 0.02 eV of its top at the zone-boundary point k = (0.5, 0, −0.5) too.", "Holes, whose edge lies at the zone-boundary point k = (0, 0.5, 0): 7.63 mₑ at 4° from [011], 56 at 25° from [1−11] and 110 at 9° from [110], with a harmonic mean of 19.0. Their band comes within 0.02 eV of that edge at the zone-boundary point k = (0.5, 0, −0.5), where the gap counts as direct. Their density-of-states mass, with all bands and valleys, is 16.7 mₑ. At the edge's own wavevector, the next band lies 0.08 eV lower. Among the states within 0.1 eV of the edge, that vertical distance falls to zero."], "on_the_method": {"known_error": "We have no test on crystals of molecules or on bands as narrow as its electrons' and holes', whose masses depend strongly on the functional, and whose real carriers often hop as small polarons."}}, "run_times": {"this_property": ["r²SCAN+rVV10 single point with band energies, 6 runs (64 atoms, 18 k-points): from 13 s (bands at 2 k-points) to 70 s (bands at 292 k-points) on 16 vCPUs, summing to 3.8 min.", "BoltzTraP2, band interpolation and Boltzmann transport (64 atoms, 6 bands, 323 irreducible k-points): 3 s on 4 vCPUs (AMD EPYC).", "Together these used 60 vCPU-minutes."]}}